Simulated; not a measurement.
{"formula": "SrCa2AuN", "space_group": "P4/mmm", "property": "relaxed structure and formation energy", "method": {"name": "r²SCAN", "program": "our DFT code", "known_error": "On compounds other than oxides and halides in our tests, it missed measured formation enthalpies by 0.06 eV per atom and volumes by 1.6% on average. Its competing phases and elements may have used any of our builds. Put on one zero, their energies agreed within 0.13 meV per atom in nine of ten, but about one magnetic run in fifty ended in another state."}, "notes": ["A learned potential took the relaxation's first steps, and DFT finished it. No distortion of lower symmetry was looked for, except any that an order of spins or orbitals brings, so the crystal may be unstable against one.", "The values with spin–orbit coupling rest on a further run, with no atom moved. All the others leave it out. In our tests on six compounds, our DFT code and VASP differed by 0.01 eV per atom on average in the coupling's effect on the formation energy.", "The hull is built from a list of measured and predicted phases of these elements, in the same method. Most of those were relaxed by a learned potential and then loosely by DFT, which in a few left the potential's cell as it was.", "In our tests the cohesive energies of 22 transition metals missed by 0.4 eV per atom on average, and a compound carries its elements' errors in proportion.", "The states at the Fermi level are averaged over about 0.1 eV.", "The formation energy is relative to fcc Sr (ferromagnetic in r²SCAN, unlike the real metal; the moments lower that metal by about 8 meV per Sr atom), fcc Ca, fcc Au and N₂ molecules.", "Our list of phases has no other structure of this formula, so none was compared."], "values": {"formation_energy_eV_per_atom": -0.772, "energy_above_hull_meV_per_atom": 95, "cohesive_energy_eV_per_atom": 3.61, "band_gap_eV": 0.0, "states_at_fermi_level_per_eV_per_atom": 0.48, "unenhanced_sommerfeld_coefficient_mJ_per_K2_per_mol_of_atoms": 1.14, "density_g_per_cm3": 5.25, "volume_Å3_per_atom": 23.94, "magnetic_order": "none", "formation_energy_with_spin_orbit_eV_per_atom": -0.783, "band_gap_with_spin_orbit_eV": 0.0, "states_at_fermi_level_with_spin_orbit_per_eV_per_atom": 0.37, "dimensions_of_bonding": 3, "is_polar": false, "nearest_neighbours_Å": {"Ca–N": 2.39, "Sr–N": 2.61, "Sr–Au": 3.39}, "neighbours": {"Sr": "2 N at 2.61 Å (180° apart) and 4 Au at 3.39 Å", "Ca": "2 N at 2.39 Å (180° apart), 4 Ca at 3.39 Å, 4 Sr at 3.54 Å and 4 Au at 3.54 Å", "Au": "4 Sr at 3.39 Å and 8 Ca at 3.54 Å [cuboctahedron]", "N": "4 Ca at 2.39 Å and 2 Sr at 2.61 Å [NCa₄Sr₂ octahedron]"}, "lowest_mixture_of_other_formulas": [{"formula": "Ca2N", "space_group": "R-3m", "share_of_atoms": 0.6, "formation_energy_eV_per_atom": -0.897, "structure_is_from": "the Materials Project"}, {"formula": "SrAu", "space_group": "P2_1/m", "share_of_atoms": 0.4, "formation_energy_eV_per_atom": -0.822, "structure_is_from": "the Materials Project"}], "energy_above_that_mixture_meV_per_atom": 95}, "structure": {"cell": {"a": 4.789, "c": 5.22}, "sites": [["Sr", "1a", 0, 0, 0], ["Ca", "2e", 0, 0.5, 0.5], ["Au", "1c", 0.5, 0.5, 0], ["N", "1b", 0, 0, 0.5]], "relaxed_in": "r²SCAN", "before_relaxation": {"source": "a calculated one from the Alexandria database", "space_group": "P4/mmm", "cell": {"a": 4.838, "c": 5.237}, "sites": [["Sr", "1a", 0, 0, 0], ["Ca", "2e", 0, 0.5, 0.5], ["Au", "1c", 0.5, 0.5, 0], ["N", "1b", 0, 0, 0.5]]}}, "notes_on_the_results": {"notes": ["No moments survive from a start with parallel spins. The first, coarse run had moments, which died in the relaxation."]}, "run_times": {"relaxation_and_ground_state": ["The learned potential PET-MAD, first guess at the structure, which DFT may not use (5 atoms): 14 s on 4 vCPUs (AMD EPYC).", "Our DFT code, r²SCAN single point, 4 runs (5 atoms): from 5 s (256 k-points, light settings) to 14 s (5×5×5 k-mesh, spin-polarised) on 4 vCPUs (Intel Xeon), summing to 37 s.", "Our DFT code, r²SCAN relaxation (5 atoms, 320 k-points, spin-polarised, 4 steps): 24 s on 4 vCPUs (Intel Xeon).", "Our DFT code, r²SCAN single point with band energies (5 atoms, 360 k-points, bands at 186 k-points): 10 s on 4 vCPUs (Intel Xeon).", "Our DFT code, r²SCAN single point with density of states (5 atoms, 216 k-points, 1,728-point k-mesh for the density of states): 15 s on 4 vCPUs (Intel Xeon).", "Our DFT code, r²SCAN+SOC single point with density of states (5 atoms, 216 k-points, 1,728-point k-mesh for the density of states): 24 s on 16 vCPUs (Intel Xeon).", "Together these used 13 vCPU-minutes."]}}